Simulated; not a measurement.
{"series": "Core levels after adsorption of pyrrole on hydroxylated crystalline oxides", "what_changes": "the oxide", "about": "These values are gathered from the members' own records, and the series may have further members that aren't given here. A pair of members is compared in the methods that have both. The methods disagree on it if two put it in opposite orders, each by more than any stated margin, and it's otherwise too close to tell if one is within that margin. Signs are counted likewise. A percentage is null where the mean size is within the margin. Agreement between methods doesn't show that they're right.", "quantities": [{"quantity": "N 1s binding energy from the clean face's vacuum level, in eV", "methods_and_checks": ["Plane-wave PAW DFT in VASP 6.6.1, as the difference of total energies with and without a core hole, corrected on a surface for the hole's periodic images. Each functional takes the same structure, which r²SCAN+rVV10 in our DFT code relaxed, mostly from a learned potential's proposal. Each element's binding energies are tied to one measured line, so the functionals' agreement on their size shows little, and it's their changes between members that test them. The runs have a frozen core, and on our test molecules r²SCAN's 2p shifts of Al, Si, P and S were on average 6 to 7% larger than all-electron PySCF's, by up to 0.6 eV, and some metals' were off by as large a share or more. A small shift whose initial- and final-state parts nearly cancel can be off by a larger one. A member with unlike atoms of an element gives the sort that its note names. Unless the quantity names an element, that atom can be of another element from one member to the next, as the one that binds comes first. Outside metals each face has its own zero, its vacuum level, so a change of binding energy between faces includes that of their potentials, and spectra wouldn't show it as it stands. Members can differ in their site and coverage, and their own records have the known errors."], "members": [{"member": "α-cristobalite SiO₂(101) with 4.9 single silanols per nm²", "note": "1s of N in pyrrole (which has no bond to the surface), bonded to H and 2 C; its sort is unchecked against measurements", "r²SCAN": 405.7, "HSE06": 405.74, "PBEsol": 405.73}, {"member": "hydroxylated monoclinic ZrO₂(-111), with 4.5 bridging OH per nm²", "note": "1s of N in pyrrole, bonded to H and 2 C; its sort is unchecked against measurements", "r²SCAN": 404.79, "HSE06": 404.83, "PBEsol": 404.8}, {"member": "hydroxylated monoclinic HfO₂(-111), with 2.3 terminal OH and 2.3 bridging OH per nm²", "note": "1s of N in pyrrole, bonded to H and 2 C; its sort is unchecked against measurements", "r²SCAN": 405.13, "HSE06": 405.17, "PBEsol": 405.12}], "agreement": {"margin": 0.1, "all methods": {"on_each_member's_sign": {"agree": 3, "disagree": 0}, "on_each_pair's_order": {"agree": 3, "disagree": 0}}, "HSE06 against r²SCAN": {"on_each_member's_sign": {"agree": 3, "disagree": 0}, "on_each_pair's_order": {"agree": 3, "disagree": 0}, "mean_difference": 0.04, "mean_absolute_difference_as_percent_of_the_mean_size": 0.0, "mean_absolute_difference_in_changes_between_members_as_percent_of_their_mean_size": 0.0}, "PBEsol against r²SCAN": {"on_each_member's_sign": {"agree": 3, "disagree": 0}, "on_each_pair's_order": {"agree": 3, "disagree": 0}, "mean_difference": 0.01, "mean_absolute_difference_as_percent_of_the_mean_size": 0.0, "mean_absolute_difference_in_changes_between_members_as_percent_of_their_mean_size": 4.4}}}, {"quantity": "shift from free pyrrole's N bonded to H and 2 C, in eV", "methods_and_checks": ["Plane-wave PAW DFT in VASP 6.6.1, as the difference of total energies with and without a core hole, corrected on a surface for the hole's periodic images. Each functional takes the same structure, which r²SCAN+rVV10 in our DFT code relaxed, mostly from a learned potential's proposal. Each element's binding energies are tied to one measured line, so the functionals' agreement on their size shows little, and it's their changes between members that test them. The runs have a frozen core, and on our test molecules r²SCAN's 2p shifts of Al, Si, P and S were on average 6 to 7% larger than all-electron PySCF's, by up to 0.6 eV, and some metals' were off by as large a share or more. A small shift whose initial- and final-state parts nearly cancel can be off by a larger one. A member with unlike atoms of an element gives the sort that its note names. Unless the quantity names an element, that atom can be of another element from one member to the next, as the one that binds comes first. Outside metals each face has its own zero, its vacuum level, so a change of binding energy between faces includes that of their potentials, and spectra wouldn't show it as it stands. Members can differ in their site and coverage, and their own records have the known errors."], "members": [{"member": "α-cristobalite SiO₂(101) with 4.9 single silanols per nm²", "note": "1s of N in pyrrole (which has no bond to the surface), bonded to H and 2 C; counted from free pyrrole's N bonded to H and 2 C; its sort is unchecked against measurements", "r²SCAN": -0.47, "HSE06": -0.45, "PBEsol": -0.51}, {"member": "hydroxylated monoclinic ZrO₂(-111), with 4.5 bridging OH per nm²", "note": "1s of N in pyrrole, bonded to H and 2 C; counted from free pyrrole's N bonded to H and 2 C; its sort is unchecked against measurements", "r²SCAN": -1.38, "HSE06": -1.35, "PBEsol": -1.44}, {"member": "hydroxylated monoclinic HfO₂(-111), with 2.3 terminal OH and 2.3 bridging OH per nm²", "note": "1s of N in pyrrole, bonded to H and 2 C; counted from free pyrrole's N bonded to H and 2 C; its sort is unchecked against measurements", "r²SCAN": -1.05, "HSE06": -1.02, "PBEsol": -1.12}], "agreement": {"margin": 0.1, "all methods": {"on_each_member's_sign": {"agree": 3, "disagree": 0}, "on_each_pair's_order": {"agree": 3, "disagree": 0}}, "HSE06 against r²SCAN": {"on_each_member's_sign": {"agree": 3, "disagree": 0}, "on_each_pair's_order": {"agree": 3, "disagree": 0}, "mean_difference": 0.0267, "mean_absolute_difference_as_percent_of_the_mean_size": 2.8, "mean_absolute_difference_in_changes_between_members_as_percent_of_their_mean_size": 1.1}, "PBEsol against r²SCAN": {"on_each_member's_sign": {"agree": 3, "disagree": 0}, "on_each_pair's_order": {"agree": 3, "disagree": 0}, "mean_difference": -0.0567, "mean_absolute_difference_as_percent_of_the_mean_size": 5.9, "mean_absolute_difference_in_changes_between_members_as_percent_of_their_mean_size": 3.3}}}, {"quantity": "C 1s binding energy from the clean face's vacuum level, in eV", "methods_and_checks": ["Plane-wave PAW DFT in VASP 6.6.1, as the difference of total energies with and without a core hole, corrected on a surface for the hole's periodic images. Each functional takes the same structure, which r²SCAN+rVV10 in our DFT code relaxed, mostly from a learned potential's proposal. Each element's binding energies are tied to one measured line, so the functionals' agreement on their size shows little, and it's their changes between members that test them. The runs have a frozen core, and on our test molecules r²SCAN's 2p shifts of Al, Si, P and S were on average 6 to 7% larger than all-electron PySCF's, by up to 0.6 eV, and some metals' were off by as large a share or more. A small shift whose initial- and final-state parts nearly cancel can be off by a larger one. A member with unlike atoms of an element gives the sort that its note names. Unless the quantity names an element, that atom can be of another element from one member to the next, as the one that binds comes first. Outside metals each face has its own zero, its vacuum level, so a change of binding energy between faces includes that of their potentials, and spectra wouldn't show it as it stands. Members can differ in their site and coverage, and their own records have the known errors."], "members": [{"member": "α-cristobalite SiO₂(101) with 4.9 single silanols per nm²", "note": "1s of C in pyrrole (which has no bond to the surface), bonded to H, N and C; its sort is unchecked against measurements", "r²SCAN": 290.63, "HSE06": 290.68, "PBEsol": 290.68}, {"member": "hydroxylated monoclinic ZrO₂(-111), with 4.5 bridging OH per nm²", "note": "1s of C in pyrrole, bonded to H, N and C, and to Zr of the surface; its sort is unchecked against measurements", "r²SCAN": 289.76, "HSE06": 289.82, "PBEsol": 289.8}, {"member": "hydroxylated monoclinic HfO₂(-111), with 2.3 terminal OH and 2.3 bridging OH per nm²", "note": "1s of C in pyrrole, bonded to H, N and C, and to Hf of the surface; its sort is unchecked against measurements", "r²SCAN": 290.16, "HSE06": 290.21, "PBEsol": 290.2}], "agreement": {"margin": 0.1, "all methods": {"on_each_member's_sign": {"agree": 3, "disagree": 0}, "on_each_pair's_order": {"agree": 3, "disagree": 0}}, "HSE06 against r²SCAN": {"on_each_member's_sign": {"agree": 3, "disagree": 0}, "on_each_pair's_order": {"agree": 3, "disagree": 0}, "mean_difference": 0.0533, "mean_absolute_difference_as_percent_of_the_mean_size": 0.0, "mean_absolute_difference_in_changes_between_members_as_percent_of_their_mean_size": 1.1}, "PBEsol against r²SCAN": {"on_each_member's_sign": {"agree": 3, "disagree": 0}, "on_each_pair's_order": {"agree": 3, "disagree": 0}, "mean_difference": 0.0433, "mean_absolute_difference_as_percent_of_the_mean_size": 0.0, "mean_absolute_difference_in_changes_between_members_as_percent_of_their_mean_size": 1.1}}}, {"quantity": "shift from free pyrrole's C bonded to H, N and C, in eV", "methods_and_checks": ["Plane-wave PAW DFT in VASP 6.6.1, as the difference of total energies with and without a core hole, corrected on a surface for the hole's periodic images. Each functional takes the same structure, which r²SCAN+rVV10 in our DFT code relaxed, mostly from a learned potential's proposal. Each element's binding energies are tied to one measured line, so the functionals' agreement on their size shows little, and it's their changes between members that test them. The runs have a frozen core, and on our test molecules r²SCAN's 2p shifts of Al, Si, P and S were on average 6 to 7% larger than all-electron PySCF's, by up to 0.6 eV, and some metals' were off by as large a share or more. A small shift whose initial- and final-state parts nearly cancel can be off by a larger one. A member with unlike atoms of an element gives the sort that its note names. Unless the quantity names an element, that atom can be of another element from one member to the next, as the one that binds comes first. Outside metals each face has its own zero, its vacuum level, so a change of binding energy between faces includes that of their potentials, and spectra wouldn't show it as it stands. Members can differ in their site and coverage, and their own records have the known errors."], "members": [{"member": "α-cristobalite SiO₂(101) with 4.9 single silanols per nm²", "note": "1s of C in pyrrole (which has no bond to the surface), bonded to H, N and C; counted from free pyrrole's C bonded to H, N and C; its sort is unchecked against measurements", "r²SCAN": -0.13, "HSE06": -0.13, "PBEsol": -0.16}, {"member": "hydroxylated monoclinic ZrO₂(-111), with 4.5 bridging OH per nm²", "note": "1s of C in pyrrole, bonded to H, N and C, and to Zr of the surface; counted from free pyrrole's C bonded to H, N and C; its sort is unchecked against measurements", "r²SCAN": -1.0, "HSE06": -0.99, "PBEsol": -1.04}, {"member": "hydroxylated monoclinic HfO₂(-111), with 2.3 terminal OH and 2.3 bridging OH per nm²", "note": "1s of C in pyrrole, bonded to H, N and C, and to Hf of the surface; counted from free pyrrole's C bonded to H, N and C; its sort is unchecked against measurements", "r²SCAN": -0.6, "HSE06": -0.6, "PBEsol": -0.64}], "agreement": {"margin": 0.1, "all methods": {"on_each_member's_sign": {"agree": 3, "disagree": 0}, "on_each_pair's_order": {"agree": 3, "disagree": 0}}, "HSE06 against r²SCAN": {"on_each_member's_sign": {"agree": 3, "disagree": 0}, "on_each_pair's_order": {"agree": 3, "disagree": 0}, "mean_difference": 0.00333, "mean_absolute_difference_as_percent_of_the_mean_size": 0.6, "mean_absolute_difference_in_changes_between_members_as_percent_of_their_mean_size": 1.1}, "PBEsol against r²SCAN": {"on_each_member's_sign": {"agree": 3, "disagree": 0}, "on_each_pair's_order": {"agree": 3, "disagree": 0}, "mean_difference": -0.0367, "mean_absolute_difference_as_percent_of_the_mean_size": 6.4, "mean_absolute_difference_in_changes_between_members_as_percent_of_their_mean_size": 1.1}}}, {"quantity": "shift from free pyrrole's C bonded to H and 2 C, in eV", "methods_and_checks": ["Plane-wave PAW DFT in VASP 6.6.1, as the difference of total energies with and without a core hole, corrected on a surface for the hole's periodic images. Each functional takes the same structure, which r²SCAN+rVV10 in our DFT code relaxed, mostly from a learned potential's proposal. Each element's binding energies are tied to one measured line, so the functionals' agreement on their size shows little, and it's their changes between members that test them. The runs have a frozen core, and on our test molecules r²SCAN's 2p shifts of Al, Si, P and S were on average 6 to 7% larger than all-electron PySCF's, by up to 0.6 eV, and some metals' were off by as large a share or more. A small shift whose initial- and final-state parts nearly cancel can be off by a larger one. A member with unlike atoms of an element gives the sort that its note names. Unless the quantity names an element, that atom can be of another element from one member to the next, as the one that binds comes first. Outside metals each face has its own zero, its vacuum level, so a change of binding energy between faces includes that of their potentials, and spectra wouldn't show it as it stands. Members can differ in their site and coverage, and their own records have the known errors."], "members": [{"member": "α-cristobalite SiO₂(101) with 4.9 single silanols per nm²", "note": "1s of C in pyrrole (which has no bond to the surface), bonded to H and 2 C; counted from free pyrrole's C bonded to H and 2 C; its sort is unchecked against measurements", "r²SCAN": 0.0, "HSE06": 0.0, "PBEsol": -0.03}, {"member": "hydroxylated monoclinic ZrO₂(-111), with 4.5 bridging OH per nm²", "note": "1s of C in pyrrole, bonded to H and 2 C; counted from free pyrrole's C bonded to H and 2 C; its sort is unchecked against measurements", "r²SCAN": -0.77, "HSE06": -0.76, "PBEsol": -0.82}, {"member": "hydroxylated monoclinic HfO₂(-111), with 2.3 terminal OH and 2.3 bridging OH per nm²", "note": "1s of C in pyrrole, bonded to H and 2 C; counted from free pyrrole's C bonded to H and 2 C; its sort is unchecked against measurements", "r²SCAN": -0.52, "HSE06": -0.53, "PBEsol": -0.58}], "agreement": {"margin": 0.1, "all methods": {"on_each_member's_sign": {"agree": 2, "disagree": 0, "too_close_to_tell": 1}, "on_each_pair's_order": {"agree": 3, "disagree": 0}}, "HSE06 against r²SCAN": {"on_each_member's_sign": {"agree": 2, "disagree": 0, "too_close_to_tell": 1}, "on_each_pair's_order": {"agree": 3, "disagree": 0}, "mean_difference": 0.0, "mean_absolute_difference_as_percent_of_the_mean_size": 1.6, "mean_absolute_difference_in_changes_between_members_as_percent_of_their_mean_size": 2.6}, "PBEsol against r²SCAN": {"on_each_member's_sign": {"agree": 2, "disagree": 0, "too_close_to_tell": 1}, "on_each_pair's_order": {"agree": 3, "disagree": 0}, "mean_difference": -0.0467, "mean_absolute_difference_as_percent_of_the_mean_size": 10.9, "mean_absolute_difference_in_changes_between_members_as_percent_of_their_mean_size": 3.9}}}, {"quantity": "shift from the substrate's own line, of a surface atom that the species has changed, in eV", "methods_and_checks": ["Plane-wave PAW DFT in VASP 6.6.1, as the difference of total energies with and without a core hole, corrected on a surface for the hole's periodic images. Each functional takes the same structure, which r²SCAN+rVV10 in our DFT code relaxed, mostly from a learned potential's proposal. Each element's binding energies are tied to one measured line, so the functionals' agreement on their size shows little, and it's their changes between members that test them. The runs have a frozen core, and on our test molecules r²SCAN's 2p shifts of Al, Si, P and S were on average 6 to 7% larger than all-electron PySCF's, by up to 0.6 eV, and some metals' were off by as large a share or more. A small shift whose initial- and final-state parts nearly cancel can be off by a larger one. A member with unlike atoms of an element gives the sort that its note names. Unless the quantity names an element, that atom can be of another element from one member to the next, as the one that binds comes first. Outside metals each face has its own zero, its vacuum level, so a change of binding energy between faces includes that of their potentials, and spectra wouldn't show it as it stands. Members can differ in their site and coverage, and their own records have the known errors."], "members": [{"member": "hydroxylated monoclinic ZrO₂(-111), with 4.5 bridging OH per nm²", "note": "3d5/2 of surface Zr bonded to 6 O, and to C of the species; its sort is unchecked against measurements", "r²SCAN": -0.23, "HSE06": -0.24, "PBEsol": -0.21}, {"member": "hydroxylated monoclinic HfO₂(-111), with 2.3 terminal OH and 2.3 bridging OH per nm²", "note": "4f7/2 of surface Hf bonded to 6 O, and to C of the species; its sort is unchecked against measurements", "r²SCAN": 0.17, "HSE06": 0.2, "PBEsol": 0.17}], "agreement": {"margin": 0.1, "all methods": {"on_each_member's_sign": {"agree": 2, "disagree": 0}, "on_each_pair's_order": {"agree": 1, "disagree": 0}}, "HSE06 against r²SCAN": {"on_each_member's_sign": {"agree": 2, "disagree": 0}, "on_each_pair's_order": {"agree": 1, "disagree": 0}, "mean_difference": 0.01, "mean_absolute_difference_as_percent_of_the_mean_size": 10.0, "mean_absolute_difference_in_changes_between_members_as_percent_of_their_mean_size": 10.0}, "PBEsol against r²SCAN": {"on_each_member's_sign": {"agree": 2, "disagree": 0}, "on_each_pair's_order": {"agree": 1, "disagree": 0}, "mean_difference": 0.01, "mean_absolute_difference_as_percent_of_the_mean_size": 5.0, "mean_absolute_difference_in_changes_between_members_as_percent_of_their_mean_size": 5.0}}}]}